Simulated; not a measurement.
{"material": "amorphous Ta₉₅W₅ oxide", "family": "optical oxide films and glasses", "design": {"base": "Ta", "second": "W", "second_percent": 5, "third": null, "third_percent": 0, "fourth": null, "fourth_percent": 0}, "nominal_atomic_percent": {"O": 71.63, "Ta": 26.95, "W": 1.42}, "method": "One cell of this glass, which learned potentials quenched from the melt and DFT then relaxed. One cell's values scatter about the glass's. Springs kept the hot anions from pairing. So fast a quench leaves more disorder than a real glass has, and the composition may really crystallise or unmix. VASP then calculated the cells in r²SCAN+rVV10 at one k-point, without spin. A cell counts as relaxed if no force is over 0.15 eV/Å. A learned potential proposes how the ions follow a strain or a field, and directions in which it slides are pinned. That can leave one cell's modulus a fifth too high. The moduli are Voigt's averages, an upper bound. Neighbours are counted within 1.32 times the cation's usual distance to its three nearest anions, and their means are over the cations. The mean bond length averages each kind of bond's median. The formation energy is from the elements' crystals and molecules, whose runs had their own cutoff and k-meshes, with no correction. The electrons' responses are plain r²SCAN's. The spectrum is of independent electrons on a finer mesh, with the empty bands raised by HSE06's shift. Tauc's line is fitted where α is 30,000 to 200,000 per cm, and no gap is given where it ends well below the cells' lowest transitions. The index is at 633 nm, from ε∞ in a finite field, with that spectrum's dispersion.", "check_against_measurements": {"summary": "Against measurements on dense films and bulk glasses of oxides and oxynitrides, this method's mean error, and its root-mean-square error in a change, were: density 1% low and 5% (45 cases); Young's modulus 18% low and 21% (29 cases); index 1% high and 3% (34 cases); dielectric constant κ 3% low and 37% (76 cases); Tauc gap 13% low and 23% (31 cases, and 1 with no value). Over amorphous materials of all sorts, they were 1% high and 2% for 50 bond lengths, and 1% high and 13% for 53 coordination numbers. No formation energy or thermal conductivity was compared.", "properties": {"density": {"bar": "met", "least_change_taken_as_resolved": "12%"}, "Young's modulus": {"bar": "missed, with an error in a change of 21% (23% among films), against a bar of 11% and 64% for predicting no change", "least_change_taken_as_resolved": "26%"}, "refractive index": {"bar": "missed, with an error in a change of 4.1% among films, against a bar of 3.5% and 19% for predicting no change", "least_change_taken_as_resolved": "7%"}, "dielectric constant κ": {"bar": "missed, with an error in a change of 37% (45% among films), against a bar of 15% and 90% for predicting no change", "least_change_taken_as_resolved": "57%"}, "Tauc gap": {"bar": "missed, with an error in a change of 23%, against a bar of 9% and 39% for predicting no change", "least_change_taken_as_resolved": "26%"}, "mean bond length": {"bar": "missed, with an error in a change of 2.7% among films, against a bar of 2% and 22% for predicting no change", "least_change_taken_as_resolved": "4%"}, "mean coordination number": {"bar": "missed, with an error in a change of 13% (15% among films), against a bar of 10% and 69% for predicting no change", "least_change_taken_as_resolved": "17%"}}}, "atoms_in_the_cell": {"O": 73, "Ta": 28, "W": 1}, "density_g_per_cm3": 7.785, "youngs_modulus_gpa": 117.899, "mean_coordination": 5.793, "mean_bond_length_angstrom": 1.965, "formation_energy_ev_per_atom": -3.013, "static_dielectric_constant": 19.922, "refractive_index": 2.158, "tauc_gap_ev": 4.63, "bulk_modulus_gpa": 79.399, "shear_modulus_gpa": 47.065, "electronic_dielectric_constant": 4.456, "hse06_gap_between_levels_at_gamma_ev": 4.507, "failures": [], "structure_from_the_learned_potential": {"cubic_cell_side_angstrom": 11.322, "positions_angstrom": {"O": [[1.941, 8.833, 1.448], [6.407, 10.106, 6.197], [4.046, 3.825, 0.93], [6.511, 7.827, 9.482], [9.846, 9.84, 0.829], [0.966, 2.693, 4.985], [8.006, 5.941, 9.889], [9.209, 10.632, 3.767], [10.44, 7.325, 0.737], [1.997, 5.357, 3.292], [5.528, 5.042, 8.911], [2.091, 9.956, 8.23], [6.836, 8.715, 0.418], [1.994, 0.454, 3.421], [6.997, 6.181, 5.028], [0.756, 2.825, 11.131], [9.587, 3.535, 6.273], [0.858, 10.368, 10.956], [10.835, 10.233, 7.499], [1.636, 0.996, 9.285], [11.241, 5.321, 10.164], [9.042, 3.033, 0.019], [3.182, 2.584, 6.516], [3.104, 4.496, 8.723], [5.513, 5.861, 0.024], [11.299, 7.207, 3.324], [8.365, 0.489, 0.651], [0.022, 1.872, 7.405], [4.236, 8.576, 10.926], [2.929, 1.073, 0.537], [7.113, 3.982, 2.083], [8.588, 7.405, 7.548], [3.791, 9.371, 6.056], [10.041, 8.726, 9.458], [10.087, 0.679, 10.014], [11.314, 10.023, 2.978], [1.748, 0.316, 6.062], [5.171, 11.172, 11.046], [7.193, 3.296, 4.99], [4.236, 0.586, 4.979], [7.471, 10.784, 9.594], [11.275, 0.907, 1.361], [9.131, 9.34, 5.811], [8.217, 1.074, 6.124], [0.191, 7.107, 8.053], [4.455, 2.739, 10.007], [6.792, 1.996, 10.858], [2.822, 7.148, 8.21], [8.972, 7.963, 3.295], [3.376, 3.049, 3.567], [0.495, 5.332, 5.565], [0.803, 4.506, 7.92], [9.076, 5.16, 3.626], [2.759, 5.818, 10.654], [8.088, 6.332, 1.408], [4.914, 9.72, 8.65], [5.204, 5.284, 3.547], [5.965, 2.581, 7.389], [10.769, 4.795, 1.645], [5.398, 8.244, 4.353], [8.328, 2.103, 8.6], [8.83, 1.683, 2.664], [3.928, 9.983, 3.085], [11.123, 7.949, 5.713], [4.791, 4.806, 6.14], [3.179, 6.648, 5.304], [7.621, 4.739, 7.4], [5.787, 1.702, 1.803], [5.619, 7.191, 7.096], [3.545, 6.515, 1.705], [6.629, 10.929, 3.863], [1.792, 8.649, 4.357], [1.276, 7.696, 10.478]], "Ta": [[0.099, 3.537, 6.422], [7.068, 6.853, 11.25], [5.031, 10.201, 4.679], [1.419, 6.588, 4.613], [3.483, 8.888, 7.785], [7.285, 4.734, 3.87], [7.111, 6.366, 8.162], [4.781, 1.593, 0.217], [10.271, 8.887, 4.196], [1.444, 5.946, 8.967], [5.147, 6.702, 5.321], [10.24, 8.368, 7.459], [2.885, 7.59, 0.35], [1.219, 0.888, 11.098], [4.313, 4.651, 10.324], [9.804, 11.32, 2.0], [11.012, 8.811, 11.0], [3.671, 4.679, 2.622], [7.612, 2.314, 1.395], [2.631, 1.658, 4.762], [10.696, 3.995, 11.322], [0.887, 0.197, 7.659], [9.819, 6.425, 2.301], [5.922, 9.574, 10.267], [4.385, 3.639, 7.425], [7.871, 10.789, 5.304], [2.051, 9.879, 3.049], [7.795, 2.879, 6.846]], "W": [[8.362, 0.979, 10.045]]}}, "structure_relaxed_by_dft": {"cubic_cell_side_angstrom": 11.104, "positions_angstrom": {"O": [[2.624, 9.374, 1.041], [6.683, 10.113, 5.891], [3.782, 4.03, 1.03], [6.765, 7.599, 9.493], [9.257, 9.871, 0.892], [0.988, 2.52, 4.602], [8.136, 5.624, 9.962], [10.083, 10.672, 4.083], [9.139, 7.298, 0.601], [1.693, 5.102, 3.04], [5.38, 4.931, 8.688], [2.557, 9.749, 7.916], [6.31, 8.415, 0.642], [2.216, 0.564, 3.07], [6.889, 5.897, 5.272], [11.104, 2.994, 10.473], [9.479, 3.467, 6.027], [0.449, 10.332, 10.597], [10.974, 9.844, 7.281], [1.609, 1.038, 8.945], [0.007, 5.599, 9.926], [8.428, 3.078, 10.503], [2.97, 2.565, 6.382], [2.967, 4.223, 8.632], [5.567, 5.686, 0.019], [0.032, 6.93, 3.009], [8.454, 1.046, 1.046], [0.078, 1.562, 6.966], [4.013, 8.191, 9.954], [2.442, 1.4, 0.33], [6.912, 3.254, 2.419], [8.468, 7.082, 7.353], [4.17, 8.656, 5.899], [9.725, 8.601, 9.191], [9.802, 0.875, 9.919], [0.151, 9.616, 2.33], [1.914, 0.158, 5.653], [4.644, 10.763, 10.733], [7.038, 3.247, 4.944], [4.354, 0.555, 4.917], [7.324, 10.599, 10.029], [0.028, 1.178, 1.427], [9.15, 9.164, 5.616], [8.418, 1.057, 6.1], [0.277, 6.974, 7.857], [4.49, 2.731, 10.003], [6.407, 1.585, 0.187], [2.803, 6.837, 7.832], [8.938, 8.073, 3.195], [3.549, 3.216, 3.668], [1.065, 5.08, 5.64], [0.559, 4.106, 7.883], [9.004, 5.134, 3.763], [2.632, 5.858, 10.318], [7.439, 5.974, 2.015], [5.371, 9.539, 8.28], [5.264, 5.431, 3.452], [5.767, 2.581, 7.071], [9.974, 4.792, 1.272], [5.911, 8.114, 4.164], [7.694, 1.721, 8.424], [8.512, 1.094, 3.365], [3.92, 9.517, 3.293], [10.883, 7.42, 5.484], [4.464, 4.944, 6.005], [3.271, 6.561, 4.433], [7.747, 4.436, 7.642], [4.897, 1.285, 2.08], [5.593, 7.052, 7.162], [3.377, 6.692, 1.655], [6.617, 10.84, 3.486], [1.471, 8.603, 4.186], [0.861, 7.708, 0.029]], "Ta": [[0.184, 3.263, 6.176], [7.126, 6.757, 0.235], [5.196, 9.982, 4.663], [1.389, 6.414, 4.429], [3.839, 8.437, 7.806], [7.13, 4.741, 3.775], [7.04, 6.138, 8.159], [4.337, 1.378, 0.275], [10.466, 8.723, 4.072], [1.413, 5.608, 8.615], [5.148, 6.801, 5.206], [10.058, 8.128, 7.248], [2.758, 7.647, 0.223], [0.714, 1.196, 10.594], [4.209, 4.615, 10.249], [9.851, 0.116, 2.128], [10.423, 8.841, 10.885], [3.542, 4.873, 2.708], [6.87, 1.44, 2.165], [2.751, 1.705, 4.582], [9.815, 4.413, 10.591], [1.203, 0.024, 7.334], [9.426, 6.348, 2.343], [5.873, 9.413, 10.077], [4.257, 3.668, 7.236], [8.169, 10.817, 4.923], [2.16, 9.836, 2.804], [7.673, 2.803, 6.688]], "W": [[8.08, 1.284, 10.109]]}}, "run_times": ["melt and quench on the learned potential PET-MAD-S 1.6 (with VASP's single points, to correct its pressure), 6 runs (99 to 102 atoms): 6,195 to 11,674 s each on 4 vCPUs (AMD EPYC, Intel Xeon).", "r²SCAN+rVV10 relaxation in VASP, 6 runs (99 to 102 atoms): 720 to 4,163 s each on 16 vCPUs (AMD EPYC, Intel Xeon).", "r²SCAN response to a field in VASP, 4 runs (99 to 102 atoms): 2,577 to 5,263 s each on 16 vCPUs (AMD EPYC).", "r²SCAN+rVV10 force constants in VASP, 4 runs (99 to 102 atoms): 669 to 727 s each on 16 vCPUs (AMD EPYC, Intel Xeon).", "r²SCAN+rVV10 elastic constants in VASP, 6 runs (99 to 102 atoms): 1,139 to 1,977 s each on 16 vCPUs (AMD EPYC, Intel Xeon).", "HSE06 levels in VASP, 4 runs (99 to 102 atoms): 262 to 434 s each on 16 vCPUs (AMD EPYC, Intel Xeon).", "r²SCAN optical spectrum in VASP, 4 runs (99 to 102 atoms): 647 to 1,040 s each on 16 vCPUs (AMD EPYC).", "r²SCAN response to a field in VASP (again, by damped steps, as the Born charges had missed their sum rule) (99 atoms): 6,047 s on 16 vCPUs (AMD EPYC)."]}